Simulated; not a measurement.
{"formula": "Ta5Pd2", "space_group": "I4/mmm", "property": "Bader charges", "method": {"name": "r²SCAN, with Bader's analysis of the density", "program": "our DFT code", "known_error": "In our tests on over 100 crystals, our DFT code's and VASP's mean charges of an element differed by 0.01 e in the median, and by about 0.3 e at most, in perchlorates, where our DFT code's match a calculation with all the electrons."}, "notes": ["Sites are numbered by element in the order of the structure's list, and are given only where an element's atoms differ by 0.05 e or more.", "A Bader charge is not an oxidation state: in a salt it's usually smaller, and in an alloy it also counts how the atoms share the space.", "Our own script averages the atoms' charges, and gives any maximum of the density on a bond between two like atoms of a non-metal or metalloid to those atoms.", "Electrons between the atoms, as in an electride, count as an atom's unless the density has a maximum there.", "The values leave out spin–orbit coupling."], "values": {"mean_charges_e": {"Ta": 0.33, "Pd": -0.82}, "charges_of_unlike_sites_e": {"Ta1": 0.04, "Ta2": 0.71, "Ta3": 0.09}, "mean_basin_volumes_Å3": {"Ta": 16.9, "Pd": 17.6}}, "structure": {"cell": {"a": 3.286, "c": 22.146}, "sites": [["Ta", "2a", 0, 0, 0], ["Ta", "4e", 0, 0, 0.1506], ["Ta", "4e", 0, 0, 0.4257], ["Pd", "4e", 0, 0, 0.2862]], "relaxed_in": "r²SCAN", "starting_structure": "a calculated one from the Alexandria database"}, "ground_state": {"method": "r²SCAN", "program": "our DFT code", "energy_above_hull_meV_per_atom": 2, "magnetic_order": "none"}, "run_times": {"this_property": ["Our DFT code, r²SCAN single point with Bader charges (7 atoms, 675 k-points): 27 s on 4 vCPUs (AMD EPYC)."]}}